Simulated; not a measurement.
{"formula": "HfB2O5", "space_group": "P2_1/c", "property": "relaxed structure and ground state", "method": {"name": "r²SCAN0", "program": "dft", "in_general": "The crystal is relaxed with density functional theory in a plane-wave PAW code, using r²SCAN0, a hybrid of r²SCAN with a quarter of exact exchange, with spin. DFT starts from a learned potential's guess (PET-MAD or PET-OMat) where that lies near the starting structure, and from the starting structure too where the guess goes far. A few collinear magnetic orders are tried wherever a moment survives, and the relaxation keeps the starting symmetry unless such an order lowers it. All this is at 0 K, for perfectly ordered crystals, without zero-point energy, spin–orbit coupling, a Hubbard U or long-range dispersion forces. Here r²SCAN relaxes each crystal first and searches its magnetic orders. r²SCAN0 then relaxes it again on a coarser k-mesh, and its energy is corrected to the usual mesh by the change that r²SCAN shows between the two. In HSE06, where we tested it, that leaves an error of about 2 meV per atom in an insulator, and up to 20 in a metal. Where both functionals give a crystal no moments and a gap of over 0.15 eV, and r²SCAN shows that the coarser mesh displaces its structure, that is corrected in the same way."}, "values": {"volume_Å3_per_atom": 8.36, "density_g_per_cm3": 6.96, "formation_energy_eV_per_atom": -3.116, "band_gap_eV": 7.44, "least_direct_gap_eV": 7.59, "magnetic_order": "none"}, "structure": {"cell": {"a": 4.365, "b": 6.869, "c": 8.923, "beta": 90.73}, "sites": [["Hf", "4e", 0.0012, 0.1127, 0.1709], ["B", "4e", 0.464, 0.087, 0.6663], ["B", "4e", 0.4727, 0.7293, 0.5765], ["O", "4e", 0.2136, 0.5906, 0.8205], ["O", "4e", 0.2316, 0.5973, 0.5323], ["O", "4e", 0.3057, 0.1551, 0.808], ["O", "4e", 0.3301, 0.6045, 0.1502], ["O", "4e", 0.3474, 0.2217, 0.5546]], "relaxed_in": "r²SCAN0", "starting_structure": "a calculated one from the Materials Project", "before_relaxation": {"space_group": "P2_1/c", "cell": {"a": 4.373, "b": 6.889, "c": 8.959, "beta": 90.62}, "sites": [["Hf", "4e", 0.0008, 0.1119, 0.1705], ["B", "4e", 0.464, 0.0869, 0.6668], ["B", "4e", 0.4731, 0.7287, 0.5762], ["O", "4e", 0.2123, 0.5904, 0.8201], ["O", "4e", 0.2306, 0.5965, 0.5317], ["O", "4e", 0.3034, 0.155, 0.8086], ["O", "4e", 0.329, 0.6052, 0.1508], ["O", "4e", 0.3464, 0.2224, 0.5553]]}}, "notes_on_the_results": {"notes": ["Relaxed HfB₂O₅: space group P2_1/c, 32 atoms in the primitive cell, 8.36 Å³ per atom, 6.96 g/cm³", "Neighbours: Hf has 8 O at 2.07 to 2.40 Å [2 more O at 3.23 to 3.31 Å]. B1 and B2 have 4 O at 1.41 to 1.52 Å. O1 and O2 have 1 B at 1.41 to 1.44 Å and 2 Hf at 2.07 to 2.25 Å. O3 has 2 B at 1.49 and 1.52 Å (112° apart) and 2 Hf at 2.28 and 2.40 Å. O4 and O5 have 2 B at 1.45 to 1.46 Å (121 to 126° apart) and 1 Hf at 2.17 Å. The shortest Hf–Hf distance is 3.42 Å.", "Formation energy: −3.116 eV per atom, from hcp Hf (space group P6_3/mmc), α-rhombohedral B (space group R-3m) and O₂ molecules.", "Magnetism: no moments.", "r²SCAN had relaxed the crystal to 8.49 Å³ per atom.", "Band gap (r²SCAN0): 7.44 eV, indirect, from the zone-boundary point k = (0.5, 0, 0) to Γ. The least direct gap is 7.59 eV, at a point near k = (0.03, 0.18, −0.11). On this structure r²SCAN's gap is 5.05 eV, and its least direct gap is 5.19 eV. Here k is in the reciprocal axes of the conventional cell."]}, "run_times": {"this_calculation": ["The learned potential PET-MAD, first guess at the structure, which DFT may not use (32 atoms): 17 s on 4 vCPUs (Intel Xeon).", "r²SCAN single point, 2 runs (32 atoms): 6 s (36 k-points, spin-polarised) and 17 s (144 k-points) on 16 vCPUs.", "r²SCAN single point, 2 runs (32 atoms): 14 s (18 k-points) and 34 s (144 k-points) on 4 vCPUs (Intel Xeon).", "r²SCAN relaxation (32 atoms, 36 k-points, 5 steps): 6 s on 16 vCPUs (AMD EPYC).", "r²SCAN0 relaxation (32 atoms, 18 k-points, 6 steps): 73 s on 16 vCPUs (Intel Xeon).", "r²SCAN single point with band energies (32 atoms, 32 k-points, bands at 93 k-points): 15 s on 16 vCPUs (Intel Xeon).", "r²SCAN single point with band energies, 2 runs (32 atoms, 32 k-points): 20 s (bands at 17 k-points) and 27 s (bands at 36 k-points) on 4 vCPUs (Intel Xeon 6975P-C).", "r²SCAN0 single point with band energies (32 atoms, 24 k-points, bands at 3 k-points): 44 s on 16 vCPUs (Intel Xeon).", "Together these used 50 vCPU-minutes."]}}